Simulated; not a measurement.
{"formula": "C6H10N4O", "space_group": "P-1", "property": "band gap", "method": {"name": "HSE06, without phonons or spin–orbit coupling, but for the values that name the coupling", "program": "dft", "known_error": "In our tests on crystals of molecules or rare-gas atoms, HSE06's gap was 2 to 4.6 eV narrower than our G₀W₀'s and 3.8 narrower than one measured band gap, though 0.3 above one edge of absorption."}, "notes": ["HSE06's band edges were sought on its k-mesh, at points where the ground state's bands lie at or near their edges, and where its own levels pointed to a narrower gap. So a place that symmetry doesn't fix is usually taken from those bands, and is only rough.", "Coordinates of k are in the reciprocal axes of the conventional cell."], "values": {"band_gap_eV": 5.1, "gap_type": "indirect", "valence_top_at": "zone-boundary point k = (0.5, 0, 0.5)", "conduction_bottom_at": "near k = (0.39, 0.6, 0.32)", "least_direct_gap_eV": 5.18, "least_direct_gap_at": "zone-boundary point k = (0.5, 0, 0.5)", "band_gap_with_spin_orbit_eV": 5.1}, "structure": {"cell": {"a": 7.135, "b": 8.011, "c": 8.44, "alpha": 71.11, "beta": 64.8, "gamma": 75.89}, "sites": [["C", "2i", 0.0408, 0.1855, 0.1087], ["C", "2i", 0.0589, 0.3149, 0.1856], ["C", "2i", 0.1025, 0.5508, 0.762], ["C", "2i", 0.2518, 0.3125, 0.1918], ["C", "2i", 0.2997, 0.6899, 0.2843], ["C", "2i", 0.3982, 0.8766, 0.4136], ["H", "2i", 0.1536, 0.9083, 0.9534], ["H", "2i", 0.1333, 0.7292, 0.3507], ["H", "2i", 0.2715, 0.7321, 0.8528], ["H", "2i", 0.2343, 0.9107, 0.493], ["H", "2i", 0.3316, 0.6637, 0.1561], ["H", "2i", 0.3537, 0.5731, 0.3708], ["H", "2i", 0.3538, 0.9496, 0.1704], ["H", "2i", 0.4305, 0.1907, 0.8281], ["H", "2i", 0.4646, 0.7589, 0.4904], ["H", "2i", 0.4831, 0.9887, 0.3733], ["O", "2i", 0.197, 0.0747, 0.049], ["N", "2i", 0.142, 0.8174, 0.8978], ["N", "2i", 0.2403, 0.4406, 0.7194], ["N", "2i", 0.4139, 0.3059, 0.1972], ["N", "2i", 0.4141, 0.8383, 0.2479]], "relaxed_in": "r²SCAN+rVV10", "starting_structure": "a measured one from the Crystallography Open Database"}, "ground_state": {"method": "r²SCAN+rVV10", "program": "dft", "energy_above_hull_meV_per_atom": 190, "band_gap_eV": 4.21, "magnetic_order": "none"}, "notes_on_the_results": {"notes": ["Spin–orbit coupling doesn't change the gap in r²SCAN on this structure, and so is taken not to change HSE06's.", "The remaining notes are on the crystal's structure and ground state.", "Its volume ends 6% smaller than in the measured structure from which it began. The calculation leaves out thermal and zero-point expansion."]}, "run_times": {"this_property": ["HSE06 single point with band energies (42 atoms, 18 k-points, bands at 7 k-points): 28 s on 16 vCPUs (AMD EPYC).", "r²SCAN single point, 2 runs (42 atoms): 4 s (36 k-points) and 11 s (100 k-points) on 16 vCPUs (AMD EPYC).", "r²SCAN single point with band energies, 2 runs (42 atoms, 36 k-points): 8 s (bands at 23 k-points) and 9 s (bands at 126 k-points) on 16 vCPUs (AMD EPYC).", "r²SCAN+SOC single point with band energies (42 atoms, 36 k-points, with a search for the band edges over many further k-points): 28 s on 16 vCPUs (Intel Xeon).", "Together these used 23 vCPU-minutes.", "Of these, the runs added for a study of the band edges with spin–orbit coupling (methods run: r²SCAN, r²SCAN+SOC) used 16 vCPU-minutes.", "A calculation may also rest on runs that weren't added for it."]}}